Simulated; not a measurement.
{"series": "Ions by the loss of O from TeO2Fₙ, in the gas", "what_changes": "the number of F ligands, n", "about": "These values are gathered from the members' own records, and the series may have further members that aren't given here. A pair of members is compared in the methods that have both. The methods disagree on it if two put it in opposite orders, each by more than any stated margin, and it's otherwise too close to tell if one is within that margin. Signs are counted likewise. A percentage is null where the mean size is within the margin. Agreement between methods doesn't show that they're right.", "quantities": [{"quantity": "the threshold at 0 K of dissociative attachment, with the electron on what is lost, in eV", "methods_and_checks": ["A threshold is the least energy that an electron has to bring for the parts at rest, with no barrier or resonance calculated, and a negative one means that the step gives out energy. Single points in PySCF, in a triple-zeta basis with diffuse functions (quadruple zeta for CCSD(T)), on ωB97X-D3(BJ) structures, with a shared spin–orbit shift and, unless the value is vertical, zero-point energy. A member may never have been made. Each ion has the lowest form that any start reached. Other isomers weren't searched for, and may lie lower. Thresholds of attachment aren't checked against measurements."], "members": [{"member": "e⁻ + TeO2 → TeO + O⁻", "note": "ωB97M-V is 0.42 eV from CCSD(T) for this value, so the main value is unsure.", "ωB97M-V": 2.1, "PBE0-D3(BJ)": 2.14, "r²SCAN-D4": 2.27, "B2GP-PLYP-D3(BJ)": 2.39, "CCSD(T)": 2.52}, {"member": "e⁻ + TeO2F → TeOF + O⁻", "ωB97M-V": 0.99, "PBE0-D3(BJ)": 1.1, "r²SCAN-D4": 1.18, "B2GP-PLYP-D3(BJ)": 1.01, "CCSD(T)": 1.12}, {"member": "e⁻ + TeO2F2 → TeOF2 + O⁻", "note": "ωB97M-V is 0.36 eV from CCSD(T) for this value, so the main value is unsure.", "ωB97M-V": 0.26, "PBE0-D3(BJ)": 0.39, "r²SCAN-D4": 0.48, "B2GP-PLYP-D3(BJ)": 0.39, "CCSD(T)": 0.61}], "agreement": {"margin": 0.05, "all methods": {"on_each_member's_sign": {"agree": 3, "disagree": 0}, "on_each_pair's_order": {"agree": 3, "disagree": 0}}, "PBE0-D3(BJ) against ωB97M-V": {"on_each_member's_sign": {"agree": 3, "disagree": 0}, "on_each_pair's_order": {"agree": 3, "disagree": 0}, "mean_difference": 0.0933, "mean_absolute_difference_as_percent_of_the_mean_size": 8.4, "mean_absolute_difference_in_changes_between_members_as_percent_of_their_mean_size": 4.9}, "r²SCAN-D4 against ωB97M-V": {"on_each_member's_sign": {"agree": 3, "disagree": 0}, "on_each_pair's_order": {"agree": 3, "disagree": 0}, "mean_difference": 0.193, "mean_absolute_difference_as_percent_of_the_mean_size": 17.3, "mean_absolute_difference_in_changes_between_members_as_percent_of_their_mean_size": 2.7}, "B2GP-PLYP-D3(BJ) against ωB97M-V": {"on_each_member's_sign": {"agree": 3, "disagree": 0}, "on_each_pair's_order": {"agree": 3, "disagree": 0}, "mean_difference": 0.147, "mean_absolute_difference_as_percent_of_the_mean_size": 13.1, "mean_absolute_difference_in_changes_between_members_as_percent_of_their_mean_size": 14.7}, "CCSD(T) against ωB97M-V": {"on_each_member's_sign": {"agree": 3, "disagree": 0}, "on_each_pair's_order": {"agree": 3, "disagree": 0}, "mean_difference": 0.3, "mean_absolute_difference_as_percent_of_the_mean_size": 26.9, "mean_absolute_difference_in_changes_between_members_as_percent_of_their_mean_size": 15.8}}}, {"quantity": "the threshold at 0 K of dissociative ionisation, in eV", "methods_and_checks": ["A threshold is the least energy that an electron has to bring for the parts at rest, with no barrier or resonance calculated, and a negative one means that the step gives out energy. Single points in PySCF, in a triple-zeta basis with diffuse functions (quadruple zeta for CCSD(T)), on ωB97X-D3(BJ) structures, with a shared spin–orbit shift and, unless the value is vertical, zero-point energy. A member may never have been made. Each ion has the lowest form that any start reached. Other isomers weren't searched for, and may lie lower. The check that follows covers only the members that are marked as within it. On 16 measured thresholds of dissociative ionisation (of halomethanes, three hydrides and three carbonyls), ωB97M-V is off by a mean of 0.25 eV (2.1%), which passes the limit of 3% that was set beforehand, as do its trends."], "members": [{"member": "e⁻ + TeO2 → TeO⁺ + O + 2 e⁻", "ωB97M-V": 12.9, "PBE0-D3(BJ)": 12.95, "r²SCAN-D4": 13.22, "B2GP-PLYP-D3(BJ)": 12.92, "CCSD(T)": 13.06}, {"member": "e⁻ + TeO2F → TeOF⁺ + O + 2 e⁻", "ωB97M-V": 11.92, "PBE0-D3(BJ)": 11.99, "r²SCAN-D4": 12.13, "B2GP-PLYP-D3(BJ)": 11.65, "CCSD(T)": 11.76}, {"member": "e⁻ + TeO2F2 → TeOF2⁺ + O + 2 e⁻", "note": "ωB97M-V is 0.45 eV from CCSD(T) for this value, so the main value is unsure.", "ωB97M-V": 12.72, "PBE0-D3(BJ)": 12.7, "r²SCAN-D4": 12.93, "B2GP-PLYP-D3(BJ)": 12.93, "CCSD(T)": 13.17}], "agreement": {"margin": 0.05, "all methods": {"on_each_member's_sign": {"agree": 3, "disagree": 0}, "on_each_pair's_order": {"agree": 2, "disagree": 1}}, "PBE0-D3(BJ) against ωB97M-V": {"on_each_member's_sign": {"agree": 3, "disagree": 0}, "on_each_pair's_order": {"agree": 3, "disagree": 0}, "mean_difference": 0.0333, "mean_absolute_difference_as_percent_of_the_mean_size": 0.4, "mean_absolute_difference_in_changes_between_members_as_percent_of_their_mean_size": 9.2}, "r²SCAN-D4 against ωB97M-V": {"on_each_member's_sign": {"agree": 3, "disagree": 0}, "on_each_pair's_order": {"agree": 3, "disagree": 0}, "mean_difference": 0.247, "mean_absolute_difference_as_percent_of_the_mean_size": 2.0, "mean_absolute_difference_in_changes_between_members_as_percent_of_their_mean_size": 11.2}, "B2GP-PLYP-D3(BJ) against ωB97M-V": {"on_each_member's_sign": {"agree": 3, "disagree": 0}, "on_each_pair's_order": {"agree": 2, "disagree": 0, "too_close_to_tell": 1}, "mean_difference": -0.0133, "mean_absolute_difference_as_percent_of_the_mean_size": 1.3, "mean_absolute_difference_in_changes_between_members_as_percent_of_their_mean_size": 49.0}, "CCSD(T) against ωB97M-V": {"on_each_member's_sign": {"agree": 3, "disagree": 0}, "on_each_pair's_order": {"agree": 2, "disagree": 1}, "mean_difference": 0.15, "mean_absolute_difference_as_percent_of_the_mean_size": 2.1, "mean_absolute_difference_in_changes_between_members_as_percent_of_their_mean_size": 62.2}}}, {"quantity": "the threshold at 0 K of dissociative attachment, with the electron on what remains, in eV", "methods_and_checks": ["A threshold is the least energy that an electron has to bring for the parts at rest, with no barrier or resonance calculated, and a negative one means that the step gives out energy. Single points in PySCF, in a triple-zeta basis with diffuse functions (quadruple zeta for CCSD(T)), on ωB97X-D3(BJ) structures, with a shared spin–orbit shift and, unless the value is vertical, zero-point energy. A member may never have been made. Each ion has the lowest form that any start reached. Other isomers weren't searched for, and may lie lower. Thresholds of attachment aren't checked against measurements."], "members": [{"member": "e⁻ + TeO2 → TeO⁻ + O", "note": "ωB97M-V is 0.39 eV from CCSD(T) for this value, so the main value is unsure.", "ωB97M-V": 1.83, "PBE0-D3(BJ)": 1.82, "r²SCAN-D4": 2.14, "B2GP-PLYP-D3(BJ)": 2.24, "CCSD(T)": 2.22}, {"member": "e⁻ + TeO2F → TeOF⁻ + O", "ωB97M-V": 0.47, "PBE0-D3(BJ)": 0.58, "r²SCAN-D4": 0.87, "B2GP-PLYP-D3(BJ)": 0.44, "CCSD(T)": 0.53}, {"member": "e⁻ + TeO2F2 → TeOF2⁻ + O", "note": "ωB97M-V is 0.47 eV from CCSD(T) for this value, so the main value is unsure.", "ωB97M-V": -0.38, "PBE0-D3(BJ)": -0.38, "r²SCAN-D4": -0.13, "B2GP-PLYP-D3(BJ)": -0.3, "CCSD(T)": 0.09}], "agreement": {"margin": 0.05, "all methods": {"on_each_member's_sign": {"agree": 2, "disagree": 1}, "on_each_pair's_order": {"agree": 3, "disagree": 0}}, "PBE0-D3(BJ) against ωB97M-V": {"on_each_member's_sign": {"agree": 3, "disagree": 0}, "on_each_pair's_order": {"agree": 3, "disagree": 0}, "mean_difference": 0.0333, "mean_absolute_difference_as_percent_of_the_mean_size": 4.5, "mean_absolute_difference_in_changes_between_members_as_percent_of_their_mean_size": 5.4}, "r²SCAN-D4 against ωB97M-V": {"on_each_member's_sign": {"agree": 3, "disagree": 0}, "on_each_pair's_order": {"agree": 3, "disagree": 0}, "mean_difference": 0.32, "mean_absolute_difference_as_percent_of_the_mean_size": 35.8, "mean_absolute_difference_in_changes_between_members_as_percent_of_their_mean_size": 6.8}, "B2GP-PLYP-D3(BJ) against ωB97M-V": {"on_each_member's_sign": {"agree": 3, "disagree": 0}, "on_each_pair's_order": {"agree": 3, "disagree": 0}, "mean_difference": 0.153, "mean_absolute_difference_as_percent_of_the_mean_size": 19.4, "mean_absolute_difference_in_changes_between_members_as_percent_of_their_mean_size": 19.9}, "CCSD(T) against ωB97M-V": {"on_each_member's_sign": {"agree": 2, "disagree": 1}, "on_each_pair's_order": {"agree": 3, "disagree": 0}, "mean_difference": 0.307, "mean_absolute_difference_as_percent_of_the_mean_size": 34.3, "mean_absolute_difference_in_changes_between_members_as_percent_of_their_mean_size": 18.6}}}]}